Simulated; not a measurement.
{"formula": "KMgF3", "space_group": "Pm-3m", "property": "band gap under pressure", "method": {"name": "r²SCAN, from cells of slightly less and more volume with the shape and atoms relaxed, at 0 K", "program": "dft", "known_error": "In our tests of r²SCAN on nine mostly stiff crystals without moments, the gap's dE/d ln V was on average 1.0 eV from the measured one and its dE/dP 7 meV per GPa, though a soft crystal's error per GPa can be many times that."}, "notes": ["The remaining notes are on the crystal's structure and ground state.", "The gap of a halide in r²SCAN is typically 25 to 35% too narrow, by our tests."], "values": {"gap_slope_with_pressure_meV_per_GPa": 101, "gap_slope_with_log_volume_eV": -7.9, "least_direct_gap_slope_with_log_volume_eV": -7.9, "hydrostatic_bulk_modulus_GPa": 78.1}, "measured": ["The measured bulk modulus is 75.6 GPa, at room temperature, by ultrasonic pulse superposition, on a single crystal (Jones, thesis, 1976).", "Crystals usually soften as they warm, so a modulus that is measured at room temperature tends to lie below the true one at 0 K.", "Measured: bulk modulus 71.2 GPa (cubic perovskite, high-pressure synchrotron powder x-ray diffraction).", "Measured: bulk modulus 75.1 GPa (adiabatic)."], "structure": {"cell": {"a": 3.981}, "sites": [["K", "1a", 0, 0, 0], ["Mg", "1b", 0.5, 0.5, 0.5], ["F", "3c", 0, 0.5, 0.5]], "relaxed_in": "r²SCAN", "starting_structure": "a measured one from the Crystallography Open Database"}, "ground_state": {"method": "r²SCAN", "program": "dft", "energy_above_hull_meV_per_atom": 0, "band_gap_eV": 8.3, "magnetic_order": "none"}, "notes_on_the_results": {"notes": ["With 2% less and more volume (steps of 0.02 in ln V), and the shape and atoms relaxed, the pressure changes by +1.63 and −1.49 GPa, which is a bulk modulus of 78.1 GPa.", "The r²SCAN gap changes by +160 meV when squeezed and by −156 meV when stretched, so dE/d ln V is −7.90 eV and dE/dP is 101.2 meV per GPa.", "The least direct gap changes by +160 meV when squeezed and by −156 meV when stretched, so its dE/d ln V is −7.90 eV and its dE/dP is 101.2 meV per GPa."]}, "run_times": {"this_property": ["r²SCAN relaxation in a fixed cell, 3 runs (5 atoms, 686 k-points, 1 step): 6 to 7 s each on 4 vCPUs (AMD EPYC), summing to 19 s.", "r²SCAN single point with band energies, 3 runs (5 atoms, 128 k-points): from 5 s to 5 s (both of those: bands at 36 k-points) on 4 vCPUs (AMD EPYC), summing to 15 s.", "Together these used 2.3 vCPU-minutes."]}}